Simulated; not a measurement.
{"formula": "Ag7PSe6", "space_group": "P2_13", "property": "spin–orbit splittings at the band edges", "method": {"name": "r²SCAN with spin–orbit coupling", "program": "dft", "known_error": "In our tests on 11 semiconductors with no atom heavier than tellurium, r²SCAN's split-off energies were typically 5% under the measured ones (in Carrier and Wei, arXiv:cond-mat/0403409), while its gaps are usually too narrow, and its spin splittings have had only one test against measurement (Sakano et al., arXiv:1205.3005)."}, "notes": ["The bands, and so the gap, were made self-consistent with spin–orbit coupling, with no atom moved.", "Coordinates of k are in the reciprocal axes of the conventional cell.", "The remaining notes are on the crystal's structure and ground state.", "r²SCAN puts Cu's and Ag's filled d levels too high, so such a compound's gap is typically 0.6 to 1.1 eV too narrow, and can close."], "values": {"r²SCAN_gap_without_the_coupling_eV": 0.84, "r²SCAN_gap_with_the_coupling_eV": 0.79, "valence_top_at": "near k = (0.02, 0.02, 0.02)", "conduction_bottom_at": "Γ", "valence_split_off_energy_eV": 0.12, "valence_spin_splitting_meV": 6, "conduction_spin_splitting_meV": 0, "conduction_spin_splitting_coefficient_α_eV_Å": "under 0.05"}, "structure": {"cell": {"a": 10.831}, "sites": [["Ag", "4a", 0.3432, 0.3432, 0.3432], ["Ag", "12b", 0.0166, 0.2797, 0.0111], ["Ag", "12b", 0.0707, 0.8916, 0.7261], ["P", "4a", 0.747, 0.747, 0.747], ["Se", "4a", 0.2096, 0.2096, 0.2096], ["Se", "4a", 0.4782, 0.4782, 0.4782], ["Se", "4a", 0.867, 0.867, 0.867], ["Se", "12b", 0.1306, 0.1206, 0.8585]], "relaxed_in": "r²SCAN", "starting_structure": "a measured one from the Crystallography Open Database"}, "ground_state": {"method": "r²SCAN", "program": "dft", "energy_above_hull_meV_per_atom": 0, "magnetic_order": "none"}, "notes_on_the_results": {"notes": ["Without the coupling, the valence edge at Γ is a threefold level. With it, the edge there is fourfold, counting spins, and a twofold level lies 123 meV lower, which is the split-off energy.", "Without the coupling, the conduction edge isn't a threefold level that lies clear of the other bands, so it gets no split-off energy.", "Spins at the valence edge: the band's two branches lie 5.7 meV apart. The edge lies 0.021 Å⁻¹ from Γ, where time reversal makes them meet, and 1.5 meV higher than the band there. At Γ the level is fourfold, or nearly, so no one linear coefficient describes it. In the directions that were tried, a step of 0.004 Å⁻¹ parts the two levels nearest the gap as an α of up to 0.07 eV Å would, which doesn't count.", "Spins at the conduction edge: the band's two branches lie within 1 meV of each other. Near Γ they have no splitting that is linear in k, or one with a coefficient under 0.05 eV Å. The fit gives about 0.049, which is too small to be resolved here."]}, "run_times": {"this_property": ["r²SCAN+SOC single point with band energies (56 atoms, 3×3×3 k-mesh, with a search for the band edges over many further k-points): 16 min on 16 vCPUs (AMD EPYC)."]}}